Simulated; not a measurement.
{"formula": "WNiPd4", "space_group": "C2/c", "property": "orbital make-up of the electronic states", "method": {"name": "r²SCAN, with Löwdin's projections of the states", "program": "our DFT code", "known_error": "In our tests on 61 crystals, our DFT code and VASP agreed within 0.05 eV on a centre and 1 point on a share nine times in ten, but another choice of orbitals often changes a share by 10 to 60% of itself, and typically moves a centre by 0.1 eV, or by 0.3 for an early metal's d and 0.7 for a metal's p."}, "notes": ["Our DFT code projects the states on free atoms' orbitals, made orthogonal by Löwdin's method, and our own script averages over energy, so counts and shares are approximate.", "A shell's centre is the mean energy of the middle 80% of its filled states, over all its element's atoms, and its marks are the means around their 10% and 90% points. Its count includes its share of the bonds, so a formally empty shell has one too.", "Energies are from the Fermi level, and states are counted down to −12 eV, or −17 for W 5d. A shell may have gaps between its marks, so its centre is a mean and needn't be a level. Weight in a distant band can pull a mark far out, and the centre too.", "Densities of states are of both spins, and are converged to about 5%, except beside narrow peaks and in dips. Those at the Fermi level are averaged over about 0.1 eV, so beside a steep edge they take in its tail.", "The rest of the states lies in shells that aren't named, such as most elements' outer s, or in no orbital, as between the atoms. Most metals' empty p shells aren't projected on, so their neighbours' counts and shares take in part of that weight.", "These states are calculated without spin–orbit coupling, which would split W 5d."], "caution": "The crystal's structure or ground state is in some doubt; see the notes after the results.", "structure": {"cell": {"a": 8.154, "b": 4.741, "c": 9.198, "beta": 106.75}, "sites": [["W", "4e", 0, 0.5846, 0.25], ["Ni", "4c", 0.25, 0.25, 0], ["Pd", "8f", 0.0795, 0.2585, 0.4969], ["Pd", "8f", 0.1696, 0.0729, 0.2502]], "relaxed_in": "r²SCAN", "starting_structure": "a calculated one from the Alexandria database"}, "values": {"filled_shells": {"W 5d": {"electrons_per_atom": 4.8, "centre_eV": -3.16, "lower_mark_eV": -5.6, "upper_mark_eV": -0.5}, "Ni 3d": {"electrons_per_atom": 8.8, "centre_eV": -1.57, "lower_mark_eV": -3.5, "upper_mark_eV": -0.4}, "Pd 4d": {"electrons_per_atom": 9.2, "centre_eV": -3.46, "lower_mark_eV": -5.5, "upper_mark_eV": -1.2}}, "states_at_the_fermi_level_per_eV_per_atom": 0.83, "mean_states_per_eV_per_atom_in_ranges_from_the_fermi_level": {"−1.5 to 0 eV": 1.28, "−0.3 to 0 eV": 0.92, "0 to 0.3 eV": 0.76, "0 to 1.5 eV": 0.69}, "shares_at_the_fermi_level_percent": {"Pd 4d": 32, "Ni 3d": 28, "W 5d": 27, "the rest": 14}, "states_at_the_fermi_level_per_eV_per_atom_of_its_element": {"W 5d": 1.33, "Ni 3d": 1.4, "Pd 4d": 0.4}}, "ground_state": {"method": "r²SCAN", "program": "our DFT code", "energy_above_hull_meV_per_atom": 104, "magnetic_order": "ferromagnetic", "kind_of_order_is_decided_in_this_method": false}, "notes_on_the_results": {"notes": ["Within 1.5 eV of the Fermi level the density of states, per eV and atom and averaged over about 0.1 eV, is highest (1.82) at the lower end of that range. Within 1.5 eV of the Fermi level it is lowest (0.58) at +0.50 eV.", "The remaining notes are on the crystal's structure and ground state.", "The magnetic order is undecided, since the lowest states are too close to rank with confidence. DFT often gives a metal weak moments that the real one lacks, so this one's may not be real.", "The moments vanish in a run with spin–orbit coupling, so the magnetic order that is given may exist only without it."]}, "run_times": {"this_property": ["Our DFT code, r²SCAN single point with density of states (12 atoms, 324 k-points, 2,048-point k-mesh for the density of states, spin-polarised): 5.2 min on 16 vCPUs (Intel Xeon)."]}}